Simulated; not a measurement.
{"formula": "InTeF", "space_group": "P2_1/m", "property": "effective masses", "method": {"name": "r²SCAN+rVV10 without spin–orbit coupling or phonons, as the bare bands' conductivity masses, averaged over each edge's carriers at 300 K", "program": "The DFT code and BoltzTraP2 26.3.1", "known_error": "In our tests against HSE06 with spin–orbit coupling, r²SCAN's mean masses were 8% off for the electrons of 12 semiconductors and 13% off for the holes of nine, which were mostly too light."}, "notes": ["The layers lie in the ab plane.", "A carrier's mass is the harmonic mean over directions.", "The distance to the next band is the least at one k-point, among the states within 0.1 eV of the edge.", "Spin–orbit coupling on its heavy atoms can change the masses markedly.", "Coordinates of k are in the reciprocal axes of the conventional cell.", "The remaining notes are on the crystal's structure and ground state.", "The gap in r²SCAN+rVV10 is typically 20 to 30% too narrow, by our tests."], "values": {"electron_mass_mₑ": 0.36, "electron_masses_by_direction_mₑ": {"along b": 0.22, "at 4° from the normal to the ab plane": 0.35, "at 4° from a": 0.99}, "electron_mass_within_layers_mₑ": 0.36, "electron_density_of_states_mass_mₑ": 0.65, "effective_density_of_conduction_states_at_300_K_per_cm3": 1.3e+19, "conduction_bottom_at": "near k = (0.29, 0, 0.37)", "distance_to_the_next_conduction_band_eV": 0.82, "hole_mass_mₑ": 0.38, "hole_masses_by_direction_mₑ": {"along b": 0.15, "at 17° from the normal to the ab plane": 1.1, "at 17° from a": 5.5}, "hole_mass_within_layers_mₑ": 0.28, "hole_density_of_states_mass_mₑ": 0.93, "effective_density_of_valence_states_at_300_K_per_cm3": 2.2e+19, "valence_top_at": "Γ", "distance_to_the_next_valence_band_eV": 0.75}, "structure": {"cell": {"a": 5.853, "b": 4.143, "c": 6.638, "beta": 111.78}, "sites": [["In", "2e", 0.2386, 0.25, 0.4431], ["Te", "2e", 0.6757, 0.25, 0.8186], ["F", "2e", 0.8672, 0.25, 0.3985]], "relaxed_in": "r²SCAN+rVV10", "starting_structure": "a calculated one from the Alexandria database"}, "ground_state": {"method": "r²SCAN+rVV10", "program": "dft", "energy_above_hull_meV_per_atom": 56, "magnetic_order": "none"}, "notes_on_the_results": {"notes": ["The remaining notes are on the crystal's structure and ground state.", "The crystal's relaxation began in space group P-1 with 6 atoms in the primitive cell, and ended within 0.03 Å of the higher symmetry of space group P2_1/m."]}, "run_times": {"this_property": ["r²SCAN+rVV10 single point with band energies, 5 runs (6 atoms, 60 k-points): from 7 s (bands at 176 k-points) to 10 s (bands at 290 k-points) on 16 vCPUs, summing to 43 s.", "r²SCAN+rVV10 single point with band energies (6 atoms, 60 k-points, bands at 1 k-point): 8 s on 4 vCPUs (AMD EPYC).", "BoltzTraP2, band interpolation and Boltzmann transport (6 atoms, 2 bands, 694 irreducible k-points): 15 s on 4 vCPUs (AMD EPYC).", "Together these used 13 vCPU-minutes."]}}